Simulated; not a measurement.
{"formula": "Ba3Ca3As2P4", "space_group": "P-62m", "property": "band gap", "method": {"name": "HSE06, without phonons or spin–orbit coupling, but for the values that name the coupling", "program": "dft", "known_error": "In our tests on 27 semiconductors to which it gave under 1 eV, HSE06 missed the measured gap by 0.2 eV on average."}, "structure": {"cell": {"a": 8.04, "c": 6.265}, "sites": [["Ba", "3f", 0.3693, 0, 0], ["Ca", "3g", 0.6833, 0, 0.5], ["As", "2e", 0, 0, 0.2076], ["P", "4h", "1/3", "2/3", 0.3211]], "relaxed_in": "r²SCAN+rVV10", "starting_structure": "a calculated one from the Open Quantum Materials Database"}, "values": {"band_gap_eV": 0.72, "gap_type": "indirect", "valence_top_at": "Γ", "conduction_bottom_at": "A", "least_direct_gap_eV": 1.09, "least_direct_gap_at": "A", "band_gap_with_spin_orbit_eV": 0.69}, "ground_state": {"method": "r²SCAN+rVV10", "program": "dft", "energy_above_hull_meV_per_atom": 35, "band_gap_eV": 0.34, "magnetic_order": "none"}, "notes_on_the_results": {"notes": ["The gap with spin–orbit coupling is HSE06's, less the 0.03 eV that the coupling takes from the gap in r²SCAN on this structure."]}, "run_times": {"this_property": ["HSE06 single point with band energies (12 atoms, 80 k-points, bands at 4 k-points): 46 s on 16 vCPUs (AMD EPYC).", "r²SCAN single point, 2 runs (12 atoms): 8 s (36 k-points) and 11 s (150 k-points) on 4 vCPUs (AMD EPYC).", "r²SCAN single point with band energies (12 atoms, 80 k-points, bands at 64 k-points): 15 s on 16 vCPUs (AMD EPYC).", "r²SCAN single point with band energies, 2 runs (12 atoms, 80 k-points): 11 s (bands at 21 k-points) and 17 s (bands at 24 k-points) on 4 vCPUs (AMD EPYC).", "r²SCAN+SOC single point with band energies (12 atoms, 80 k-points, with a search for the band edges over many further k-points): 46 s on 16 vCPUs (AMD EPYC).", "Together these used 32 vCPU-minutes.", "Of these, the runs added for a study of the band edges with spin–orbit coupling (methods run: r²SCAN, r²SCAN+SOC) used 19 vCPU-minutes.", "A calculation may also rest on runs that weren't added for it."]}}